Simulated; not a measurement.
{"series": "The Al adatom on Al3Y (D019)", "what_changes": "the face", "about": "These values are gathered from the members' own records, and the series may have further members that aren't given here. A pair of members is compared in the methods that have both. The methods disagree on it if two put it in opposite orders, each by more than any stated margin, and it's otherwise too close to tell if one is within that margin. Signs are counted likewise. A percentage is null where the mean size is within the margin. Agreement between methods doesn't show that they're right.", "quantities": [{"quantity": "its migration barrier in the easiest direction, in eV", "methods_and_checks": ["Plane-wave DFT, on the structures of each member's meta-GGA, which began from a learned potential's search. PBEsol and RPBE are single points. A migration barrier is the highest saddle of the lowest route found on which the defect advances without end, over the lowest form that has the same atoms, which needn't lie on that route. The faces are bare and relaxed, and are ideal cuts unless a note says otherwise. A plane's energy here is the mean of an ideal cut's two sides, so a single face of another plane can be lower. This method missed its lab check. The main method differed from 11 measured barriers of a metal's own adatom, on faces of Al, Cu, Ir, Rh and W, by 22% on average (9 too high), and gave no value for 1 more. Our limit for passing is 20%. Vacancies, formation energies and compounds' faces are unchecked."], "members": [{"member": "(0001)", "note": "Its cell has 60 sites. In r²SCAN the Al adatom on (0001) forms for under 0.15 eV, so in equilibrium this face wouldn't stay as it was cut.", "r²SCAN": 0.3, "PBEsol": 0.31, "RPBE": 0.28}, {"member": "(10-10)", "note": "Its cell has 64 sites. The search found other magnetic states, lower by up to 0.15 eV in r²SCAN. Their energies are used, but their structures weren't relaxed again. r²SCAN tends to overstate metals' magnetism.", "r²SCAN": 0.9, "PBEsol": 0.87, "RPBE": 0.77}, {"member": "(10-11)", "note": "Its cell has 72 sites. In r²SCAN the Al adatom on (10-11) forms for under 0.15 eV, so in equilibrium this face wouldn't stay as it was cut.", "r²SCAN": 0.85, "PBEsol": 0.75, "RPBE": 0.76}], "agreement": {"margin": 0.05, "all methods": {"on_each_member's_sign": {"agree": 3, "disagree": 0}, "on_each_pair's_order": {"agree": 2, "disagree": 0, "too_close_to_tell": 1}}, "PBEsol against r²SCAN": {"on_each_member's_sign": {"agree": 3, "disagree": 0}, "on_each_pair's_order": {"agree": 2, "disagree": 0, "too_close_to_tell": 1}, "mean_difference": -0.04, "mean_absolute_difference_as_percent_of_the_mean_size": 6.8, "mean_absolute_difference_in_changes_between_members_as_percent_of_their_mean_size": 18.3}, "RPBE against r²SCAN": {"on_each_member's_sign": {"agree": 3, "disagree": 0}, "on_each_pair's_order": {"agree": 2, "disagree": 0, "too_close_to_tell": 1}, "mean_difference": -0.08, "mean_absolute_difference_as_percent_of_the_mean_size": 11.7, "mean_absolute_difference_in_changes_between_members_as_percent_of_their_mean_size": 18.3}}}, {"quantity": "its activation energy in the easiest direction, with its effective formation from the bulk at the exact composition, in eV", "methods_and_checks": ["Plane-wave DFT, on the structures of each member's meta-GGA, which began from a learned potential's search. PBEsol and RPBE are single points. A migration barrier is the highest saddle of the lowest route found on which the defect advances without end, over the lowest form that has the same atoms, which needn't lie on that route. The faces are bare and relaxed, and are ideal cuts unless a note says otherwise. A plane's energy here is the mean of an ideal cut's two sides, so a single face of another plane can be lower. This method missed its lab check. The main method differed from 11 measured barriers of a metal's own adatom, on faces of Al, Cu, Ir, Rh and W, by 22% on average (9 too high), and gave no value for 1 more. Our limit for passing is 20%. Vacancies, formation energies and compounds' faces are unchecked."], "members": [{"member": "(10-10)", "note": "Its cell has 64 sites. The search found other magnetic states, lower by up to 0.15 eV in r²SCAN. Their energies are used, but their structures weren't relaxed again. r²SCAN tends to overstate metals' magnetism.", "r²SCAN": 1.09, "PBEsol": 1.17, "RPBE": 1.0}, {"member": "(10-11)", "note": "Its cell has 72 sites. In r²SCAN the Al adatom on (10-11) forms for under 0.15 eV, so in equilibrium this face wouldn't stay as it was cut.", "PBEsol": 0.93}]}]}